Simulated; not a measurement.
{"formula": "In3CrS6", "space_group": "R3", "property": "dielectric response", "method": {"name": "r²SCAN finite displacements for the vibrations and the Born charges, by forces and Berry phases, and PBEsol+U (U = 2.8 eV on Cr) perturbation theory for the electronic permittivity, at 0 K, in its magnetic order and averaged over that order's domains", "program": "dft", "known_error": "In our tests on magnetic insulators, nearly all with a U, PBEsol's electronic permittivity on its own structures was typically 17% above the measured one (17 crystals, whose mean errors ran from 5 to 40%), and in CrN, where it stood in as it does here, both permittivities were about 35% above those of one measured film."}, "notes": ["The indices and the reflectance, at normal incidence, hold well below the gap and above the vibrations, and the polarisability is by Clausius and Mossotti's relation. A single permittivity is a mean over directions, and the single index and the reflectance follow from the mean electronic permittivity. The principal indices are listed lowest first, and the birefringence is their spread.", "Tensors have x along a and y in the plane of a and b, and a Born tensor is that of the atom at its site's listed position, with a row for each direction of the field. An element's sites are numbered in the structure's order.", "The listed frequencies are harmonic, at Γ and transverse, with each degenerate set given once. Stability away from Γ wasn't calculated.", "The static permittivity is for a cell that keeps its shape, so it leaves out any part from a piezoelectric strain.", "The remaining notes are on the crystal's structure and ground state.", "r²SCAN can choose the wrong magnetic order, or give one to a crystal that really has none."], "caution": "Some of these results are doubtful; see the notes after them.", "structure": {"cell": {"a": 6.464, "c": 17.321}, "sites": [["In", "3a", 0, 0, 0], ["In", "3a", 0, 0, 0.2067], ["In", "3a", 0, 0, 0.4897], ["Cr", "3a", 0, 0, 0.6961], ["S", "9b", 0.0362, 0.3405, 0.7677], ["S", "9b", 0.0456, 0.6694, 0.2717]], "relaxed_in": "r²SCAN", "starting_structure": "a calculated one from the Alexandria database"}, "values": {"static_permittivity": 19.6, "electronic_permittivity": 10.4, "ionic_permittivity": 9.15, "refractive_index": 3.23, "principal_refractive_indices": [3.219, 3.219, 3.25], "birefringence": 0.031, "reflectance_below_the_gap": 0.278, "electronic_polarisability_Å3_per_formula_unit": 37.8, "static_permittivity_tensor": [[17.7, 0, 0], [0, 17.7, 0], [0, 0, 23.3]], "electronic_permittivity_tensor": [[10.4, 0, 0], [0, 10.4, 0], [0, 0, 10.6]], "born_charges_e": [{"site": "In1", "mean": 3.7, "tensor": [[3.93, 0.24, 0], [-0.24, 3.93, 0], [0, 0, 3.23]]}, {"site": "In2", "mean": 4.07, "tensor": [[3.98, -0.36, 0], [0.36, 3.98, 0], [0, 0, 4.25]]}, {"site": "In3", "mean": 3.78, "tensor": [[3.63, -0.13, 0], [0.13, 3.63, 0], [0, 0, 4.08]]}, {"site": "Cr", "mean": 2.53, "tensor": [[2.46, 0.26, 0], [-0.26, 2.46, 0], [0, 0, 2.66]]}, {"site": "S1", "mean": -2.34, "tensor": [[-2.15, 0.18, 0.6], [0.1, -2.53, -0.56], [0.82, -0.7, -2.32]]}, {"site": "S2", "mean": -2.36, "tensor": [[-2.64, -0.02, -0.29], [0.06, -2.01, 0.55], [-0.28, 0.75, -2.42]]}], "infrared_active_frequencies_cm-1": [71, 96, 106, 118, 153, 162, 177, 215, 224, 242, 244, 274, 287, 292, 297, 318, 337, 346], "permittivity_that_each_adds": [0.31, 0.07, 0.77, 0.7, 2.18, 0.57, 1.21, 0.24, 0.0, 0.0, 0.06, 0.85, 1.82, 0.06, 0.24, 0.06, 0.01, 0.01], "other_optical_frequencies_cm-1": [], "highest_polar_longitudinal_frequency_cm-1": 347}, "ground_state": {"method": "r²SCAN", "program": "dft", "energy_above_hull_meV_per_atom": 40, "magnetic_order": "antiferromagnetic"}, "notes_on_the_results": {"notes": ["Those differ slightly, which adds to the error of any difference between the runs, and can by itself fail a check.", "Perturbation theory here doesn't take r²SCAN with spin, so the electronic permittivity is PBEsol+U's, on the same structure. HSE06 gave no electronic permittivity. The response to a field didn't converge with the k-points of our usual mesh, and no finer one was run. So PBEsol stood in for HSE06, with a U of 2.8 eV on Cr. In our tests PBEsol+U's value was 8 to 34% above HSE06's in seven magnets, and 81% in one with a narrow gap, so it doesn't compare well with another crystal's in HSE06.", "Of the 9.15 that the ions add to the mean permittivity, 2.18 comes from the vibration at 153 cm⁻¹ (kinetic energy 57% In and 42% S), 1.82 from that at 287 cm⁻¹ (55% S and 41% Cr) and 1.21 from that at 177 cm⁻¹ (70% S and 26% In). The lowest vibration that adds 0.1 or more is at 71 cm⁻¹ (90% In), and adds 0.31. The polar vibrations' mean frequency, weighted by what each adds and taken over inverse squares, is 154 cm⁻¹.", "The lowest optical vibration's kinetic energy is 90% In, and the highest one's 93% S.", "For comparison, the crystal was relaxed again and calculated wholly in PBEsol, with a U of 2.8 eV on Cr. Its volume there is 1.6% smaller. Its gap on the k-mesh is then 1.22 eV. That gives a mean electronic permittivity of 10.31 and a static one of 19.0, with the lowest vibration at 68 cm⁻¹. That relaxation, and any run in PBEsol with phonons or Berry phases, count in this record's times, but not in its values.", "A separate calculation in HSE06, on the structure that is given, and free to go on to a finer k-mesh, gave a mean electronic permittivity of 7.98.", "The remaining notes are on the crystal's structure and ground state.", "Without a U, the gap in r²SCAN of a compound with moments on an open d shell can be several times too narrow."]}, "run_times": {"this_property": ["r²SCAN finite-difference Γ-point phonons with their ground state (20 atoms, 48 k-points, spin-polarised): 20 min on 16 vCPUs (Intel Xeon).", "r²SCAN single point with Berry-phase polarisation, 61 runs (20 atoms, 75 k-points, spin-polarised): 16 to 74 s each on 16 vCPUs, summing to 45 min.", "HSE06 single point (20 atoms, 12 k-points, spin-polarised): 54 s on 16 vCPUs (Intel Xeon).", "HSE06 DFPT permittivity and Born charges with their ground state (20 atoms, 12 k-points, spin-polarised): 39 min on 32 vCPUs (Intel Xeon).", "PBEsol+U single point (20 atoms, 24 k-points, spin-polarised): 31 s on 4 vCPUs (Intel Xeon).", "PBEsol+U single point, 2 runs (20 atoms, 108 k-points, spin-polarised): 22 to 48 s each on 16 vCPUs.", "PBEsol+U single point with band energies, 7 runs (20 atoms, 108 k-points, spin-polarised): from 26 s (bands at 75 k-points) to 2.2 min (bands at 108 k-points) on 16 vCPUs, summing to 8.7 min.", "PBEsol+U DFPT permittivity and Born charges with their ground state (20 atoms, 12 k-points, spin-polarised): 2.3 min on 16 vCPUs (Intel Xeon).", "PBEsol+U DFPT permittivity and Born charges with their ground state (20 atoms, 75 k-points, further k-points of its own for the field's response, spin-polarised): 4.7 min on 16 vCPUs (Intel Xeon).", "PBEsol+U relaxation (20 atoms, 24 k-points, spin-polarised, 5 steps): 27 s on 16 vCPUs (Intel Xeon).", "PBEsol+U DFPT Γ-point phonons, permittivity and Born charges with their ground state (20 atoms, 75 k-points, further k-points of its own for the field's response, spin-polarised): 12 min on 16 vCPUs (Intel Xeon).", "Together these used 47 vCPU-hours."]}}